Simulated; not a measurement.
{"formula": "V2AlC", "space_group": "P6_3/mmc", "property": "sound speeds, the Debye temperature, and rough estimates of the thermal conductivity", "method": {"name": "Christoffel's equation for sound, starting from the crystal as relaxed in r²SCAN+D3", "program": "dft", "run_in": "r²SCAN+D3", "by_quantity": ["Debye temperature, longitudinal speed of sound, transverse speed of sound: r²SCAN+D3, from the elastic constants"], "in_general": "The elastic constants, from strained cells in the ground state's own method, give the speeds and the Debye temperature. Cahill's model gives the conductivity of a glass, and Slack's formula a rough one for the crystal, with no scattering calculated and the anharmonicity guessed from Poisson's ratio. In our test on 51 measured crystals, with r²SCAN's elastic constants, Slack's was typically off by a factor of 2.6, either way. The ground state's own program gives the stresses. Our own scripts fit the elastic constants to them, and apply the published formulas."}, "values": {"longitudinal_sound_speed_of_a_polycrystal_in_km/s": 8.75, "shear_sound_speed_of_a_polycrystal_in_km/s": 5.34, "Debye_mean_of_the_sound_speeds_in_km/s": 5.89, "highest_sound_speed_in_any_direction_in_km/s": 8.98, "lowest_sound_speed_in_any_direction_in_km/s": 4.96, "acoustic_impedance_of_a_polycrystal_in_MRayl": 44.0, "Debye_temperature_from_the_elastic_constants_in_K": 774, "least_lattice_thermal_conductivity_at_300_K_by_Cahill's_model_in_W/(m_K)": 1.5, "lattice_thermal_conductivity_at_300_K_by_Slack's_formula_in_W/(m_K)": null}, "structure": {"cell": {"a": 2.869, "c": 13.048}, "sites": [["V", "4f", "1/3", "2/3", 0.5862], ["Al", "2c", "1/3", "2/3", 0.25], ["C", "2a", 0, 0, 0]], "relaxed_in": "r²SCAN+D3", "starting_structure": "a calculated one from the Materials Project"}, "notes_on_the_results": {"notes": ["Sound, from the elastic constants by the DFT code's r²SCAN+D3: in a polycrystal 8.75 km/s lengthwise and 5.34 in shear, from a bulk modulus of 194 GPa, a shear modulus of 144 GPa and a density of 5.03 g/cm³. Its acoustic impedance is 44.0 MRayl.", "The three waves' speeds in km/s are 8.52, 5.75 and 5.19 along a; 8.47, 5.75 and 5.75 along c. Over all directions they range from 4.96 to 8.98.", "Debye temperature: 774 K, from a mean speed of 5.89 km/s, which is over the single crystal's directions and weights the slowest waves most.", "Cahill's model gives 1.50 W/(m K) at 300 K for the conductivity that its lattice would have as a glass, which is roughly the least that it could have.", "In r²SCAN+D3 it is a metal, whose electrons carry and scatter heat, so Slack's estimate is left out."]}, "run_times": {"this_calculation": ["r²SCAN+D3 relaxation in a fixed cell for the elastic constants, 4 runs (8 atoms, 3,456 k-points): from 14 s (3 steps) to 95 s (4 steps) on 16 vCPUs, summing to 3.4 min."]}}